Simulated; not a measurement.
{"formula": "TlMnH2Cl8", "space_group": "C2/m", "property": "orbital make-up of the electronic states", "method": {"name": "r²SCAN+U+rVV10 (U = 1.7 eV on Mn), with Löwdin's projections of the states", "program": "our DFT code", "known_error": "In our tests on eleven compounds of Cr to Ni, VASP's U, which acts on other orbitals than our DFT code's, gave the d states 1 to 9 points more of the valence edge, in one made the lowest empty state another band's, and moved the d states' centre up by up to 0.4 eV and the anion's p down by up to 0.6 in the five where those were compared, while another choice of orbitals often changes a share by 10 to 60% of itself."}, "notes": ["Our DFT code projects the states on free atoms' orbitals, made orthogonal by Löwdin's method, and our own script averages over energy, so counts and shares are approximate.", "A shell's centre is the mean energy of the middle 80% of its filled states, over all its element's atoms, and its marks are the means around their 10% and 90% points. Its count includes its share of the bonds, so a formally empty shell has one too.", "Energies are from the valence-band top, and states are counted down to −12 eV, or −17 for Tl 6s, Tl 6p and Cl 3p. A shell may have gaps between its marks, so its centre is a mean and needn't be a level. Weight in a distant band can pull a mark far out, and the centre too.", "The U lowers the filled states of the shell that it acts on and raises the empty ones, so these figures depend on its size.", "The shares of the highest filled and the lowest empty state are means over any states that are degenerate with them. Those within 0.3 eV can differ, since a flatter band nearby can outweigh that state.", "The rest of the states lies in shells that aren't named, such as most elements' outer s, or in no orbital, as between the atoms. Most metals' empty p shells aren't projected on, so their neighbours' counts and shares take in part of that weight.", "These states are calculated without spin–orbit coupling, which would split Tl 6p.", "The remaining notes are on the crystal's structure and ground state.", "In our tests on five chlorides and bromides, the gap in r²SCAN with a U was up to 1.5 eV too narrow.", "r²SCAN+U+rVV10 can choose the wrong magnetic order, or give one to a crystal that really has none."], "caution": "The crystal's structure or ground state is in some doubt; see the notes after the results.", "structure": {"cell": {"a": 10.295, "b": 7.391, "c": 7.235, "beta": 92.91}, "sites": [["Tl", "2a", 0, 0, 0], ["Mn", "2c", 0, 0, 0.5], ["H", "4i", 0.252, 0, 0.7937], ["Cl", "4i", 0.2204, 0, 0.5295], ["Cl", "4i", 0.266, 0, 0.982], ["Cl", "8j", 0.0078, 0.2364, 0.2575]], "relaxed_in": "r²SCAN+U+rVV10 (U = 1.7 eV on Mn)", "starting_structure": "a calculated one from the Alexandria database"}, "values": {"filled_shells": {"Tl 6s": {"electrons_per_atom": 1.1, "centre_eV": -6.3, "lower_mark_eV": -12.8, "upper_mark_eV": -5.2}, "Tl 6p": {"electrons_per_atom": 1.3, "centre_eV": null, "lower_mark_eV": null, "upper_mark_eV": -2.3}, "Mn 3d": {"electrons_per_atom": 5.1, "centre_eV": -3.52, "lower_mark_eV": -4.2, "upper_mark_eV": -1.2}, "H 1s": {"electrons_per_atom": 0.5, "centre_eV": -5.54, "lower_mark_eV": -5.8, "upper_mark_eV": -4.9}, "Cl 3p": {"electrons_per_atom": 5.4, "centre_eV": -1.96, "lower_mark_eV": -4.6, "upper_mark_eV": -0.6}}, "shares_within_0.3_eV_of_the_valence_band_top_percent": {"Cl 3p": 83, "Mn 3d": 16, "the rest": 1}, "shares_within_0.3_eV_of_the_conduction_band_bottom_percent": {"Cl 3p": 60, "Mn 3d": 37, "the rest": 3}, "shares_of_the_highest_filled_state_percent": {"Cl 3p": 72, "Mn 3d": 26, "the rest": 1}, "shares_of_the_lowest_empty_state_percent": {"Cl 3p": 59, "Mn 3d": 37, "the rest": 3}}, "ground_state": {"method": "r²SCAN+U+rVV10", "program": "our DFT code", "energy_above_hull_meV_per_atom": 36, "magnetic_order": "antiferromagnetic"}, "notes_on_the_results": {"notes": ["Part of Tl 6p lies far down, among the s bands, which pull its lower mark down to −15.0 eV, and can pull its centre too, which comes out at −7.43 eV, so neither is given as a value.", "The remaining notes are on the crystal's structure and ground state.", "The crystal's relaxation moved far from the starting structure.", "The electrons with a U may settle in several states, and this is the lowest that a search found in this cell."]}, "run_times": {"this_property": ["Our DFT code, r²SCAN+U+rVV10 single point with density of states (24 atoms, 36 k-points, 324-point k-mesh for the density of states, spin-polarised): 6.4 min on 16 vCPUs (Intel Xeon)."]}}